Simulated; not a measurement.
{"formula": "BaMg3Ag", "space_group": "P6_3/mmc", "property": "electric field gradients and quadrupole couplings", "method": {"name": "r²SCAN", "program": "dft", "known_error": "In our tests on 74 crystals, 83 quadrupole couplings of various elements lay typically 10% from the measured ones, and within 25% four times in five, though small ones can be far off."}, "notes": ["The gradients are for atoms at rest. Vzz is the tensor's principal value of largest size. A coupling is the size of eQVzz/h, for the isotope's tabulated quadrupole moment Q (Stone, IAEA, INDC(NDS)-0833, 2021)."], "caution": "Some of these results are doubtful; see the notes after them.", "values": {"sites": {"Ba": {"Vzz_1e21_V_per_m2": -1.07, "asymmetry": 0.0, "isotope": "137Ba", "quadrupole_coupling_size_MHz": 6.11, "highest_NQR_line_MHz": 3.06}, "Mg": {"Vzz_1e21_V_per_m2": -1.25, "asymmetry": 0.72, "Vzz_axis": "at right angles to c", "isotope": "25Mg", "quadrupole_coupling_size_MHz": 5.99, "highest_NQR_line_MHz": 1.66}, "Ag": {"Vzz_1e21_V_per_m2": null}}}, "structure": {"cell": {"a": 7.27, "c": 6.185}, "sites": [["Ba", "2c", "1/3", "2/3", 0.25], ["Mg", "6h", 0.8181, 0.6362, 0.25], ["Ag", "2a", 0, 0, 0]], "relaxed_in": "r²SCAN", "starting_structure": "a calculated one from the Alexandria database"}, "ground_state": {"method": "r²SCAN", "program": "dft", "energy_above_hull_meV_per_atom": 105, "magnetic_order": "none"}, "notes_on_the_results": {"notes": ["In 10²¹ V/m², Vzz comes out as −0.41 (asymmetry 0.00) at Ag. That isn't given as a value, since it changes much with the k-points.", "At Ba, a coarser mesh of k-points may change the gradient by up to a quarter, or by 0.04 × 10²¹ V/m² where it is small."]}, "run_times": {"this_property": ["r²SCAN single point with electric field gradients, 2 runs (10 atoms): 8 s (1,872 k-points) and 9 s (891 k-points) on 16 vCPUs."]}}